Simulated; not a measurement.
{"material": "amorphous SiO₂/largely crystalline HfO₂ with an oxide layer of 75% Gd and 25% In", "family": "dipole layers between amorphous silica and largely crystalline hafnia", "design": {"dopant": "Gd", "codopant": "In", "share": 25}, "added_cations_1e14_per_cm2": {"Gd": 5.44, "In": 1.81}, "method": "Learned potentials made this structure. NEP89 quenched the two films, and PET-MAD relaxed them, and then, with every mass set to 25 u, melted the middle of the stack at 5000 K, held it at 3200 K for 4.5 ps, cooled it to 1400 K in 9 ps and then to 100 K, and relaxed it. r²SCAN in VASP at 420 eV (PAW, Γ point, dipole correction) then relaxed it for up to 12 steps, towards 0.12 eV/Å. Atoms tagged 0 stayed where the potentials put them, and those tagged 2 moved as one body. A threshold shift is the vacuum step of a blank, which is the same stack with a layer of HfO₂, less this stack's. The learned potential is poor for open 4f shells, so it melted Y in place of Gd, and only the DFT relaxation tells the two apart. There Gd is trivalent, with its 4f electrons held in the core, so their levels are left out of the gap. Our DFT code has no PAW file of Eu, Gd or Yb with 4f in the core, so VASP calculated these cells. The undoped ones are our DFT code's.", "check_against_measurements": "This method missed its check: for six elements, differences between mean shifts were 0.32 V off, where 0.25 was allowed and predicting no change gives 0.44. That supports a large change's direction, and not its size. The other quantities are unchecked. Measured with Gd alone, in other stacks: about −0.35 V from a cap of unknown dose, though +0.11 V without the gate's silicon overlayer (Caraveo-Frescas et al., Applied Physics Letters, 2012). No measured shift was compared for In.", "limits": "There is no silicon channel, gate metal or fixed charge, and the layer was put at the interface by hand. The potentials have no explicit long-range electrostatics. PET-MAD's energies favour large dipoles more than r²SCAN's do, so it probably exaggerates differences between layers. The slab's free faces can set its gap. The melt's height is fixed by an assumed volume for each oxide, which the added thickness mostly repeats.", "note": "This is one small glass. Its step scatters from glass to glass by 0.6 to 1.2 V, depending on the layer, so only the mean of many is a prediction. A state's shares are of its weight inside VASP's PAW spheres, and another division would give other shares.", "zero_of_the_shifts": "The blank only adds HfO₂ to HfO₂, which should shift nothing, yet its vacuum step lies 0.26 ± 0.05 V from that of the stack with no layer, for an unknown cause. So the zero of these shifts is unsure by about that much, and those from the blank were mostly more negative than the measured ones.", "threshold_shift_of_all_cells_V": {"mean": -0.324, "standard_error": 0.075, "cells": 127, "mean_from_the_stack_with_no_layer": -0.064}, "r2SCAN": {"vacuum_step_hafnia_less_silica_eV": -0.788, "slab_gap_eV": 3.4, "highest_filled_state_shares": {"O": 0.94, "Si": 0.0, "Hf": 0.06, "Gd": 0.0, "In": 0.0}, "lowest_empty_state_shares": {"O": 0.41, "Si": 0.02, "Hf": 0.09, "Gd": 0.07, "In": 0.41}, "threshold_shift_V": -0.856, "largest_force_left_eV_per_angstrom": 0.157, "dopants": {"Gd": {"effective_coordination_number": 5.1, "oxygen_bond_angstrom": 2.293, "share_of_its_oxygens_on_Si": 0.5, "share_of_its_oxygens_on_Hf": 0.54}, "In": {"effective_coordination_number": 4.41, "oxygen_bond_angstrom": 2.108, "share_of_its_oxygens_on_Si": 0.33, "share_of_its_oxygens_on_Hf": 0.78}}, "Si_O_Si_bridges": 41, "oxygens_on_one_Si": 14, "O_O_bonds": 0}, "structure_from_the_learned_potentials": {"cell_angstrom": [10.5, 10.5, 29.0], "elements": "O O O O O O Si Si Si O O O Si O Si Si Si Si O O O O O Si O O O Si O O Si O O O Si O O O Si O O Si O O O O O Si Si O Si O O O O O Si O O Si O Si O Si Si Si O O Si O O O O Hf Hf O Hf Hf O O Hf O O O Hf O O O O O O O Hf O Hf O O O O O Hf Hf O O O Hf Hf Hf O Hf O Hf O O O Hf O Hf O O O O O Hf O O O O O Hf O O Hf O Hf O O O Hf O O Hf Hf O O O Gd O Gd O O Gd O O O Gd O Gd Gd In O In O O", "tags": "11001100000011010001100001110101101101101100000100001011100001010101011112222112122221212122212121222122211211112112121221211112221211111111221211111111111111111111", "positions_angstrom": [[9.469, 6.364, 12.527], [1.912, 4.889, 13.083], [2.245, 6.961, 5.852], [9.739, 0.756, 5.065], [1.271, 0.883, 11.082], [7.15, 10.108, 10.0], [4.377, 3.445, 6.633], [8.325, 4.834, 6.414], [2.793, 5.748, 6.78], [3.972, 4.904, 6.001], [1.731, 2.239, 8.703], [9.006, 8.667, 5.393], [5.693, 7.985, 15.178], [0.776, 9.034, 12.428], [6.05, 4.673, 8.641], [7.878, 0.271, 11.334], [5.438, 9.182, 6.47], [8.047, 7.608, 6.19], [8.058, 1.578, 6.836], [3.211, 2.505, 10.849], [4.264, 8.032, 10.282], [2.16, 9.079, 7.602], [0.265, 2.458, 6.642], [9.608, 6.411, 8.424], [4.755, 3.789, 8.194], [6.99, 3.721, 9.547], [2.735, 7.34, 12.873], [0.46, 10.026, 11.171], [3.973, 8.956, 5.794], [9.782, 3.311, 14.389], [6.451, 1.424, 6.714], [7.861, 4.534, 11.762], [4.15, 0.936, 12.861], [10.213, 9.863, 7.272], [8.309, 6.135, 11.408], [0.608, 3.378, 10.842], [1.187, 9.284, 5.195], [5.53, 5.955, 9.436], [4.43, 1.66, 11.463], [9.506, 5.06, 7.526], [9.088, 6.132, 9.955], [3.05, 5.772, 12.385], [5.422, 9.258, 8.113], [1.712, 4.614, 7.252], [3.032, 2.526, 6.52], [6.487, 8.022, 6.063], [5.645, 2.652, 6.002], [4.004, 6.606, 9.615], [9.346, 2.083, 5.976], [3.34, 6.514, 8.093], [2.411, 8.58, 6.067], [6.914, 4.845, 7.26], [5.669, 2.74, 11.635], [8.411, 7.38, 7.799], [0.592, 9.311, 9.762], [9.372, 10.164, 11.496], [1.667, 2.319, 10.34], [0.404, 7.352, 8.196], [8.251, 6.157, 5.477], [1.647, 2.975, 7.274], [6.047, 0.08, 5.91], [1.616, 8.225, 13.611], [5.942, 1.275, 8.247], [7.108, 3.231, 11.063], [10.173, 9.781, 5.651], [5.781, 10.465, 9.155], [8.738, 3.546, 5.492], [4.811, 0.368, 10.432], [0.667, 8.96, 8.216], [4.514, 5.372, 12.964], [3.131, 5.757, 10.738], [2.177, 9.397, 14.589], [0.413, 10.146, 18.199], [2.132, 4.476, 22.402], [9.129, 4.469, 22.408], [0.38, 0.334, 22.111], [0.385, 7.059, 23.504], [6.881, 5.614, 16.948], [3.979, 2.842, 15.738], [7.383, 5.585, 22.124], [7.483, 0.194, 19.713], [7.383, 0.336, 22.118], [5.634, 5.915, 23.935], [0.364, 3.056, 21.92], [3.881, 1.806, 23.504], [9.212, 4.412, 20.226], [2.13, 0.666, 23.921], [5.164, 4.515, 17.547], [5.629, 3.104, 23.888], [2.27, 4.623, 20.255], [2.14, 8.359, 23.867], [3.899, 8.308, 21.915], [0.376, 1.807, 23.503], [7.634, 3.949, 17.917], [3.89, 7.061, 23.503], [7.287, 8.412, 15.094], [9.136, 8.356, 23.881], [1.932, 1.02, 16.11], [2.136, 5.919, 23.927], [2.123, 3.106, 23.87], [5.635, 9.721, 22.399], [0.526, 4.414, 19.274], [9.132, 0.661, 23.928], [3.884, 0.336, 22.109], [5.64, 8.357, 23.878], [7.456, 3.439, 19.824], [5.322, 8.464, 18.463], [5.635, 4.47, 22.411], [3.613, 9.688, 18.482], [3.857, 0.616, 19.75], [1.185, 2.337, 18.978], [2.312, 2.708, 17.205], [5.626, 0.661, 23.926], [6.517, 6.889, 18.351], [2.048, 10.338, 20.327], [7.379, 1.807, 23.51], [8.031, 1.752, 16.664], [9.131, 9.72, 22.401], [9.549, 9.842, 15.293], [9.138, 5.914, 23.932], [3.889, 3.057, 21.922], [3.844, 2.07, 18.344], [3.887, 5.583, 22.119], [0.816, 9.82, 16.206], [0.489, 6.311, 18.673], [0.158, 3.832, 17.159], [6.699, 3.794, 15.543], [9.122, 3.104, 23.886], [7.377, 3.054, 21.925], [2.133, 9.725, 22.395], [3.804, 7.058, 19.028], [0.381, 5.582, 22.118], [3.986, 5.087, 19.136], [9.206, 9.848, 20.302], [0.174, 0.781, 19.819], [8.829, 1.771, 19.705], [6.31, 1.823, 19.088], [5.709, 6.352, 15.362], [8.922, 3.47, 16.079], [5.667, 4.421, 20.23], [0.379, 8.306, 21.918], [7.387, 7.061, 23.51], [5.904, 2.509, 17.049], [7.389, 8.305, 21.92], [5.708, 0.773, 16.026], [8.035, 1.892, 11.214], [3.897, 0.345, 14.882], [4.92, 8.707, 13.972], [1.761, 8.214, 19.036], [0.444, 7.483, 14.471], [2.492, 4.664, 17.667], [10.436, 4.304, 12.623], [5.555, 9.937, 20.206], [7.164, 10.105, 12.608], [1.446, 8.067, 16.938], [5.499, 8.711, 11.87], [8.811, 5.626, 16.21], [8.945, 8.392, 13.49], [0.504, 6.117, 16.483], [7.628, 10.292, 16.124], [7.269, 7.32, 11.766], [4.848, 4.434, 14.69], [5.017, 8.59, 16.518], [7.124, 9.639, 18.095]]}, "structure_after_r2SCAN": {"cell_angstrom": [10.5, 10.5, 29.0], "elements": "O O O O O O Si Si Si O O O Si O Si Si Si Si O O O O O Si O O O Si O O Si O O O Si O O O Si O O Si O O O O O Si Si O Si O O O O O Si O O Si O Si O Si Si Si O O Si O O O O Hf Hf O Hf Hf O O Hf O O O Hf O O O O O O O Hf O Hf O O O O O Hf Hf O O O Hf Hf Hf O Hf O Hf O O O Hf O Hf O O O O O Hf O O O O O Hf O O Hf O Hf O O O Hf O O Hf Hf O O O Gd O Gd O O Gd O O O Gd O Gd Gd In O In O O", "tags": "11001100000011010001100001110101101101101100000100001011100001010101011112222112122221212122212121222122211211112112121221211112221211111111221211111111111111111111", "positions_angstrom": [[9.578, 6.395, 12.487], [2.182, 5.041, 13.207], [2.245, 6.961, 5.852], [9.739, 0.756, 5.065], [1.35, 0.978, 11.066], [7.286, 10.134, 9.91], [4.377, 3.445, 6.633], [8.325, 4.834, 6.414], [2.793, 5.748, 6.78], [3.972, 4.904, 6.001], [1.731, 2.239, 8.703], [9.006, 8.667, 5.393], [6.025, 8.081, 15.064], [0.984, 9.082, 12.307], [6.05, 4.673, 8.641], [7.984, 0.314, 11.264], [5.438, 9.182, 6.47], [8.047, 7.608, 6.19], [8.058, 1.578, 6.836], [3.374, 2.504, 10.756], [4.277, 8.071, 10.214], [2.16, 9.079, 7.602], [0.265, 2.458, 6.642], [9.608, 6.411, 8.424], [4.755, 3.789, 8.194], [7.015, 3.749, 9.54], [3.036, 7.465, 12.769], [0.568, 10.111, 11.131], [3.973, 8.956, 5.794], [10.131, 3.186, 14.25], [6.451, 1.424, 6.714], [7.917, 4.556, 11.77], [4.245, 0.958, 12.818], [10.213, 9.863, 7.272], [8.386, 6.139, 11.41], [0.859, 3.532, 10.831], [1.187, 9.284, 5.195], [5.544, 5.973, 9.408], [4.562, 1.662, 11.438], [9.506, 5.06, 7.526], [9.138, 6.113, 9.95], [3.275, 5.861, 12.359], [5.422, 9.258, 8.113], [1.712, 4.614, 7.252], [3.032, 2.526, 6.52], [6.487, 8.022, 6.063], [5.645, 2.652, 6.002], [4.027, 6.635, 9.586], [9.346, 2.083, 5.976], [3.34, 6.514, 8.093], [2.411, 8.58, 6.067], [6.914, 4.845, 7.26], [5.799, 2.735, 11.658], [8.411, 7.38, 7.799], [0.616, 9.389, 9.728], [9.485, 10.205, 11.507], [1.808, 2.378, 10.32], [0.404, 7.352, 8.196], [8.251, 6.157, 5.477], [1.647, 2.975, 7.274], [6.047, 0.08, 5.91], [1.885, 8.341, 13.483], [5.942, 1.275, 8.247], [7.212, 3.254, 11.045], [10.173, 9.781, 5.651], [5.86, 10.451, 9.138], [8.738, 3.546, 5.492], [4.944, 0.352, 10.442], [0.667, 8.96, 8.216], [4.787, 5.474, 12.798], [3.176, 5.776, 10.718], [2.43, 9.538, 14.417], [0.901, 10.352, 18.018], [2.722, 4.7, 22.119], [9.719, 4.694, 22.125], [0.97, 0.558, 21.828], [0.975, 7.283, 23.221], [7.342, 5.745, 16.68], [4.391, 2.953, 15.538], [7.973, 5.809, 21.841], [8.049, 0.371, 19.459], [7.973, 0.56, 21.834], [6.224, 6.139, 23.652], [0.954, 3.28, 21.637], [4.471, 2.03, 23.22], [9.757, 4.594, 19.959], [2.72, 0.89, 23.638], [5.618, 4.668, 17.287], [6.219, 3.328, 23.605], [2.84, 4.826, 20.012], [2.73, 8.583, 23.584], [4.489, 8.532, 21.632], [0.966, 2.031, 23.22], [8.053, 4.095, 17.675], [4.48, 7.285, 23.22], [7.608, 8.518, 14.947], [9.726, 8.58, 23.598], [2.35, 1.153, 15.998], [2.726, 6.143, 23.644], [2.714, 3.33, 23.587], [6.225, 9.945, 22.116], [1.09, 4.585, 19.058], [9.722, 0.885, 23.645], [4.475, 0.56, 21.826], [6.23, 8.581, 23.595], [8.023, 3.606, 19.581], [5.856, 8.594, 18.329], [6.225, 4.694, 22.128], [4.202, 9.884, 18.271], [4.455, 0.81, 19.509], [1.739, 2.538, 18.772], [2.807, 2.887, 16.981], [6.217, 0.885, 23.643], [7.025, 7.019, 18.08], [2.628, 10.572, 20.072], [7.969, 2.031, 23.227], [8.462, 1.87, 16.564], [9.721, 9.944, 22.118], [9.913, 9.925, 15.144], [9.728, 6.138, 23.649], [4.479, 3.281, 21.639], [4.372, 2.266, 18.106], [4.477, 5.807, 21.836], [1.178, 10.002, 16.059], [0.997, 6.467, 18.463], [0.63, 3.957, 16.961], [7.142, 3.883, 15.328], [9.713, 3.328, 23.603], [7.967, 3.278, 21.642], [2.723, 9.949, 22.112], [4.333, 7.214, 18.826], [0.972, 5.806, 21.835], [4.536, 5.256, 18.907], [9.774, 10.062, 20.057], [0.74, 0.999, 19.61], [9.377, 1.96, 19.443], [6.804, 1.981, 18.923], [6.082, 6.448, 15.163], [9.372, 3.552, 15.953], [6.235, 4.619, 19.964], [0.969, 8.531, 21.635], [7.978, 7.285, 23.227], [6.35, 2.656, 16.902], [7.979, 8.529, 21.637], [6.138, 0.926, 15.904], [8.162, 1.927, 11.105], [4.259, 0.401, 14.862], [5.152, 8.789, 13.93], [2.268, 8.374, 18.852], [0.747, 7.526, 14.3], [2.961, 4.831, 17.465], [10.696, 4.425, 12.627], [6.137, 10.103, 19.976], [7.233, 10.202, 12.53], [1.87, 8.266, 16.738], [5.59, 8.713, 11.812], [9.264, 5.696, 15.95], [9.219, 8.468, 13.373], [0.997, 6.239, 16.256], [8.013, 10.434, 15.93], [7.375, 7.352, 11.72], [5.307, 4.501, 14.474], [5.421, 8.693, 16.419], [7.648, 9.748, 17.903]]}, "run_times": ["melt and quench of 2 cells with the learned potential PET-MAD, 64 runs (164 atoms): 2,525 to 8,018 s each on 4 vCPUs (AMD EPYC, Intel Xeon).", "r²SCAN relaxation in VASP, 128 runs (164 atoms): 1,011 to 12,956 s each on 16 vCPUs (AMD EPYC, Intel Xeon).", "HSE06 single point in VASP, 4 runs (164 atoms): 1,352 to 2,880 s each on 16 vCPUs (AMD EPYC)."]}